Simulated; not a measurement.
{"formula": "Cs2Ni3S4", "space_group": "P6_3/mmc", "property": "point defect", "of": {"defect": "Sr on Cs's site"}, "method": {"name": "r²SCAN+rVV10 supercell at one k-point, searched from several starting structures in PBEsol, corrected for its size, and set against HSE06's band edges", "program": "VASP 6.6.1, with our DFT code for the band edges and the permittivity, and pydefect 0.10.1 for the correction"}, "notes": ["Charges from +1 to −1 were calculated, in a supercell of 54 atoms whose images lie 10.1 Å apart. There, at one mean-value k-point, away from Γ, VASP relaxed ten defect structures with PBEsol, and then, with r²SCAN+rVV10, the best at each charge that the defect held. A relaxation stops, often at its first step in the second functional, once it is predicted to gain under 4 meV more in the first or 8 meV in the second, and that gain is counted. One that runs out of steps may have up to 50 meV left. The size correction (after Kumagai and Oba) uses a static permittivity of 6.4 to 8.9 by axis.", "Only the nearest neighbours are listed, so longer bonds may be left out.", "The remaining notes are on the crystal's structure and ground state.", "The gap in r²SCAN+rVV10 is typically 20 to 30% too narrow, by our tests."], "caution": "Some of these results are doubtful; see the notes after them.", "structure": {"cell": {"a": 5.81, "c": 14.951}, "sites": [["Cs", "4f", "1/3", "2/3", 0.0877], ["Ni", "6h", 0.8337, 0.6674, 0.25], ["S", "4e", 0, 0, 0.1548], ["S", "4f", "1/3", "2/3", 0.6548]], "relaxed_in": "r²SCAN+rVV10", "starting_structure": "a calculated one from the Materials Project"}, "values": {"host_band_gap_eV": 2.38, "stable_charges": [1, 0], "further_charges_may_be_stable": true, "transition_levels": [{"charges": "+1/0", "above_valence_band_eV": null, "below_conduction_band_eV": null}], "formation_energy_with_fermi_level_at_valence_band_top_eV": {"+1": 0.61, "0": null}, "formation_energy_with_fermi_level_in_mid_gap_eV": 1.8, "growth_for_these_energies": {"favours_the_defect": "most", "chemical_potentials_from_elements_at_0_K_eV": {"Sr": -3.87, "Cs": -1.85}, "in_equilibrium_with": ["solid Ni₃S₂ from the Materials Project", "solid SrS from the Materials Project"]}, "unpaired_electrons": {"+1": 0, "0": 1}}, "ground_state": {"method": "r²SCAN+rVV10", "program": "our DFT code", "energy_above_hull_meV_per_atom": 0, "magnetic_order": "none"}, "notes_on_the_results": {"notes": ["Aligned by the mean electrostatic potential, HSE06's valence-band top lies 0.76 eV below r²SCAN+rVV10's, and its conduction-band bottom 0.53 eV above r²SCAN+rVV10's, whose gap is 1.09 eV with the supercell's settings. Unless it is said below, a deep level stays put while those edges move, so its depth changes by that edge's shift.", "It isn't known whether the defect can turn negative.", "At a charge of +1, it has 6 Ni at 3.33 Å, 6 S at 3.32 Å and 1 Cs at 4.29 Å, where Cs had 7 S at 3.50 to 3.63 Å, 6 Ni at 3.79 Å and 3 Cs at 4.26 Å (of which 3 Cs are now 4.77 Å away and 1 S is now 4.26 Å away), and lies 0.7 Å off the site. At a charge of 0 the defect has the localised electron. 45% of its orbital is on one Ni, with 15% in all on two S nearby. The Ni's 4 bonds to S, of 2.19 to 2.23 Å, lengthen by between 0.06 and 0.09 Å.", "The following capture's numbers are only for information, and aren't settled, since the energy of one of its two charges isn't. At a charge of 0 the defect can capture a hole from the valence-band top, which frees 1.51 eV. The atoms then move, by 2.7 amu^½ Å in mass-weighted distance, and give 0.22 eV to phonons, so the emission peaks at 1.29 eV. Of that relaxation, 0.05 eV is the correction for the cell's size, mostly for the ions' polarisation beyond it. The motion and its forces are only those within the cell. By the forces that set off that motion, the phonons' mean energy is 30 meV, and so the Huang–Rhys factor is 7.5. That makes the band 0.19 eV wide at half its height in the cold, and 0.27 eV at 300 K. The two states' parabolas cross 1.8 eV up, which is the classical barrier to capture without light. Any error in HSE06's gap passes into these energies.", "At a charge of −1 the extra electrons spread widely from each of the search's usual starting structures that settled in PBEsol, whose conduction band lies too low. So four distorted starting structures were relaxed again at a k-point where that band lies 0.25 eV higher. None gave a settled structure with those electrons localised in the gap. A DX centre isn't ruled out.", "At a charge of 0 the electron is loosely trapped. In our tests such ones came out up to 1.1 eV deeper than in HSE06, so that charge's energy and levels aren't settled.", "These numbers aren't settled, and are only for information. With the Fermi level at the valence-band top, the formation energy came out at 2.12 eV at a charge of 0. A localised carrier's energy is from an orbital of the distorted cell without it, and moves with its band edge from r²SCAN to HSE06. Counted from the valence-band top, the runs put the level (+1/0) at 1.51 eV.", "Another form of this crystal is 3 meV per atom lower, so this one may be unstable to a distortion that this supercell can't hold."], "on_the_method": {"known_error": "Twenty donors' levels were 0.15 eV from measured ones on average, but the seven deeper than 0.1 eV were 0.4 off and the worst 1.4; formation energies were 0.5 eV off for Schottky and Frenkel pairs, nearly all in halides, and a like calculation of neutral oxygen vacancies was 0.8 eV off."}}, "run_times": {"this_property": ["Our DFT code, r²SCAN single point, 2 runs (18 atoms): 14 s (32 k-points) and 19 s (147 k-points) on 4 vCPUs (AMD EPYC).", "Our DFT code, r²SCAN single point with band energies, 3 runs (18 atoms, 32 k-points): from 10 s (bands at 33 k-points) to 11 s (bands at 42 k-points) on 16 vCPUs (AMD EPYC), summing to 31 s.", "Our DFT code, HSE06 single point with band energies (18 atoms, 50 k-points, bands at 3 k-points): 3.4 min on 16 vCPUs (AMD EPYC).", "Our DFT code, r²SCAN single point with band energies (18 atoms, 50 k-points, bands at 4 k-points): 12 s on 4 vCPUs (AMD EPYC).", "Our DFT code, r²SCAN DFPT Γ-point phonons, permittivity and Born charges with their ground state (18 atoms, 81 k-points, further k-points of its own for the field's response): 85 s on 16 vCPUs (AMD EPYC).", "pydefect, finite-size charge corrections, 12 runs: 2 to 3 s each on 4 vCPUs (AMD EPYC), summing to 30 s.", "Its runs, timed or not, include those on the perfect crystal, and any on an element, but not those behind its hull of competing phases."]}}